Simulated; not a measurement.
{"formula": "Ni5IrSe12", "space_group": "C2/m", "property": "electric field gradients and quadrupole couplings", "method": {"name": "r²SCAN+rVV10", "program": "our DFT code", "known_error": "These runs use's own PAW data, which differ from the ground state's."}, "notes": ["The gradients are for atoms at rest. Vzz is the tensor's principal value of largest size. A coupling is the size of eQVzz/h, for the isotope's tabulated quadrupole moment Q (Stone, IAEA, INDC(NDS)-0833, 2021). A site's number counts its element's sites in the structure's order.", "Spin–orbit coupling is left out, which can move the gradients at and beside Ir. In our tests it moved some heavy elements' by next to nothing, and Bi's in Bi₂Se₃ by over half."], "values": {"sites": {"Ni1": {"Vzz_1e21_V_per_m2": 0.79, "asymmetry": 0.38, "isotope": "61Ni", "quadrupole_coupling_size_MHz": 3.1, "highest_NQR_line_MHz": 1.59}, "Ni2": {"Vzz_1e21_V_per_m2": 0.69, "asymmetry": 0.34, "isotope": "61Ni", "quadrupole_coupling_size_MHz": 2.71, "highest_NQR_line_MHz": 1.38}, "Ni3": {"Vzz_1e21_V_per_m2": 2.48, "asymmetry": 0.01, "isotope": "61Ni", "quadrupole_coupling_size_MHz": 9.73, "highest_NQR_line_MHz": 4.87}, "Ir": {"Vzz_1e21_V_per_m2": 12.6, "asymmetry": 0.01, "Vzz_axis": "at 60° to its shortest bond (to Se)", "isotope": "191Ir", "quadrupole_coupling_size_MHz": 248, "highest_NQR_line_MHz": 124}, "Se1": {"Vzz_1e21_V_per_m2": 8.32, "asymmetry": 0.54}, "Se2": {"Vzz_1e21_V_per_m2": 4.19, "asymmetry": 0.02}, "Se3": {"Vzz_1e21_V_per_m2": 4.46, "asymmetry": 0.03}, "Se4": {"Vzz_1e21_V_per_m2": 8.28, "asymmetry": 0.5}}}, "structure": {"cell": {"a": 6.164, "b": 10.67, "c": 10.66, "beta": 101.12}, "sites": [["Ni", "2a", 0, 0, 0], ["Ni", "4g", 0, 0.3331, 0], ["Ni", "4h", 0, 0.1667, 0.5], ["Ir", "2d", 0, 0.5, 0.5], ["Se", "4i", 0.1145, 0, 0.3811], ["Se", "4i", 0.2957, 0, 0.8847], ["Se", "8j", 0.206, 0.1662, 0.1164], ["Se", "8j", 0.1334, 0.327, 0.3811]], "relaxed_in": "r²SCAN+rVV10", "starting_structure": "a calculated one from the Alexandria database"}, "ground_state": {"method": "r²SCAN+rVV10", "program": "our DFT code", "energy_above_hull_meV_per_atom": 18, "magnetic_order": "none"}, "notes_on_the_results": {"notes": ["By Löwdin's projections in our DFT code, Ir's d orbitals hold 7.89 electrons, and dxy + dx²−y² − (dxz + dyz)/2 − dz² is −0.01, with z along the axis of Vzz. These counts move charge from anions to cations, so they compare only between sites with like neighbours, and to about 0.03 electron. A positive imbalance makes Vzz more positive, but uneven p orbitals, which aren't counted, often outweigh it.", "The gradient at Ir is less sure than the known error says.", "The gradient at Ni1, Ni2 and Ni3 is less sure than the known error says. In our repeats of gradients over 0.3 × 10²¹ V/m² that passed our other checks, our DFT code's and VASP's sizes differed by over a quarter at 17 of 48 sites of Ni, against 4% of the sites of most other elements.", "At Ni1, Ni2, Ni3, Se1, Se2, Se3 and Se4, a coarser mesh of k-points may change the gradient by up to a quarter, or by 0.04 × 10²¹ V/m² where it is small."]}, "run_times": {"this_property": ["Our DFT code, r²SCAN+rVV10 single point with electric field gradients (18 atoms, 540 k-points): 59 s on 16 vCPUs (Intel Xeon).", "Our DFT code, r²SCAN+rVV10 single point with electric field gradients on a coarser k-mesh as a check (18 atoms, 288 k-points): 4.3 min on 4 vCPUs (Intel Xeon).", "Our DFT code, r²SCAN+rVV10 single point (18 atoms, 288 k-points): 48 s on 16 vCPUs (AMD EPYC).", "Together these used 46 vCPU-minutes."]}}